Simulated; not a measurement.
{"formula": "Mn2AlB2", "space_group": "Cmmm", "property": "magnetocrystalline anisotropy and orbital moments", "method": {"name": "r²SCAN with spin–orbit coupling, in the projected form, by second variation, summed by tetrahedra", "program": "dft", "known_error": "On 20 ferromagnetic metals in our tests, given their measured structures and orders, it had the measured easy direction for 16 and the anisotropy constant within a factor of two for 10, but another order can reverse its sign. r²SCAN has no unique form for spins that can tilt. On 60 random magnets with small cells, in the DFT code but with smearing, older PAW data and coarser k-meshes, the spin–orbit part in its multicollinear form, which we trust less, differed from the projected form's by a median of 21%, and had the other sign for 6. In the projected form, second variation came within 10% of self-consistent runs for 56 of the 58 of those that had both."}, "notes": ["The anisotropy is for 0 K, and includes the dipolar energy. We haven't tested the orbital moments against measurements.", "The remaining notes are on the crystal's structure and ground state.", "r²SCAN can give a metal moments that are too large, or that the real one lacks, and can choose the wrong order."], "structure": {"cell": {"a": 2.965, "b": 11.079, "c": 2.921}, "sites": [["Mn", "4i", 0, 0.1442, 0], ["Al", "2c", 0.5, 0, 0.5], ["B", "4j", 0, 0.2924, 0.5]], "relaxed_in": "r²SCAN", "starting_structure": "a measured one from the Crystallography Open Database"}, "values": {"anisotropy_constant_MJ_per_m3": 0.24, "anisotropy_energy_meV_per_magnetic_atom": 0.036, "easy_axis": "b", "hard_axis": "c", "direction_is_clear_of_the_k_point_error": true, "orbital_moments_μB": {"spins along b": {"Mn": 0.008}, "spins along a": {"Mn": 0.009}}}, "ground_state": {"method": "r²SCAN", "program": "dft", "energy_above_hull_meV_per_atom": 0, "magnetic_order": "antiferromagnetic"}, "notes_on_the_results": {"notes": ["In the calculated order, spins are parallel out to 2.77 Å, and opposed in all of the Mn–Mn pairs at 2.92 Å and in none at 2.96 Å. The real crystal's pattern can be another.", "Spin–orbit coupling is added to the collinear state by second variation. In r²SCAN the spin moments within atomic spheres are Mn ±2.41 μB.", "The easiest direction is b. Spins along a cost 0.0365 meV per magnetic atom more, and along c, the hardest, 0.1617. The barrier between the first two is K = 0.244 MJ/m³, to within about 0.010 from the k-points and how they are summed.", "In meV per magnetic atom, the energy along a less that along b is made of +0.0386 from spin–orbit coupling in second variation with smearing, −0.0013 from removing the smearing and −0.0009 from the dipolar fields between the atoms (without a sample's shape). Half the change in each element's spin–orbit energy is Mn +0.0386, Al −0.0001, B −0.0002. That splits what two elements cause together equally between them, and would add up to the first part if second order were exact.", "Orbital moments are means over a site's atoms, projected on orthogonalised (Löwdin) atomic orbitals, in second variation, and positive where parallel to the atom's spin.", "The dipolar part is summed over the spin density of the run without spin–orbit coupling. It leaves out each atom's field on itself, taking an atom to be all the points that lie nearest to it. With touching spheres as the atoms, it would be −0.0001 meV per magnetic atom, in place of −0.0009.", "In its projected form, r²SCAN sees the spin density only along the direction that is being tested, so a tilt of the spins away from that direction has no exchange field.", "The finest k-mesh has 3,200 points. The directions' energies are summed on it by tetrahedra, which have no smearing but converge more slowly with the k-mesh. The density, the spin and orbital moments and the elements' shares have a Gaussian smearing of 0.1 eV. The PAW data and the cutoff, of 528 eV, are the defaults of the DFT code."]}, "run_times": {"this_property": ["r²SCAN single point (10 atoms, 400 k-points, spin-polarised): 12 s on 4 vCPUs (Intel Xeon).", "NumPy and SciPy, dipolar sum over the spin density: 3 s on 4 vCPUs (Intel Xeon).", "r²SCAN single point with force-theorem magnetic anisotropy, continued from the converged state (10 atoms, 400 k-points, 3,200-point k-mesh for the non-self-consistent bands, spin-polarised): 2.2 min on 4 vCPUs (Intel Xeon).", "Together these used 9.8 vCPU-minutes."]}}